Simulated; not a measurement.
{"formula": "La2Pt2O7", "space_group": "Fd-3m", "property": "elastic stiffness", "method": {"name": "r²SCAN, from the stresses under strains of about 1% with the atoms relaxed, at 0 K", "program": "dft", "known_error": "In our tests of r²SCAN on semiconductors and insulators without moments, the bulk modulus was typically 6% from the measured one (167 crystals), and the shear modulus 4%, mostly too high (57)."}, "notes": ["The constants are the independent ones, in Voigt's notation.", "The first three moduli are a polycrystal's, as Hill's means of Reuss's and Voigt's bounds, and they give the sound speeds and the Debye temperature. The hydrostatic bulk modulus is a single crystal's, in the limit of zero pressure. The minimum conductivity is Cahill's estimate of what vibrations alone would carry in the same solid fully disordered, at high temperature, and isn't the crystal's.", "An elastically stable crystal can still have unstable vibrations.", "The values leave out spin–orbit coupling.", "The remaining notes are on the crystal's structure and ground state.", "In our tests on compounds of Rh, Ir, Pd, Pt or Au with oxygen or a halogen, the gap in r²SCAN was typically 30 to 50% narrower than HSE06's, which may itself be too wide."], "structure": {"origin_choice": 2, "cell": {"a": 10.541}, "sites": [["La", "16c", 0, 0, 0], ["Pt", "16d", 0.5, 0.5, 0.5], ["O", "8a", 0.125, 0.125, 0.125], ["O", "48f", 0.4188, 0.125, 0.125]], "relaxed_in": "r²SCAN", "starting_structure": "a calculated one from the Materials Project"}, "values": {"bulk_modulus_GPa": 192, "shear_modulus_GPa": 78.1, "young_modulus_GPa": 206, "poisson_ratio": 0.32, "elastically_stable": true, "elastic_constants_GPa": {"C11": 273, "C12": 151, "C44": 92.5}, "density_g_per_cm3": 8.85, "hydrostatic_bulk_modulus_GPa": 192, "bulk_modulus_bounds_GPa": [192, 192], "shear_modulus_bounds_GPa": [76.4, 79.8], "universal_anisotropy_index": 0.22, "bulk_over_shear_modulus": 2.46, "young_moduli_along_x_y_z_GPa": [165, 165, 165], "linear_compressibilities_along_x_y_z_per_TPa": [1.74, 1.74, 1.74], "longitudinal_sound_speed_km_per_s": 5.78, "transverse_sound_speed_km_per_s": 2.97, "mean_sound_speed_km_per_s": 3.33, "debye_temperature_K": 418, "minimum_lattice_thermal_conductivity_W_per_m_K": 1.2}, "ground_state": {"method": "r²SCAN", "program": "dft", "energy_above_hull_meV_per_atom": 1, "magnetic_order": "none"}, "run_times": {"this_property": ["r²SCAN relaxation in a fixed cell for the elastic constants, 2 runs (22 atoms, 4×4×4 k-mesh, 4 steps): 14 to 17 s each on 16 vCPUs (AMD EPYC)."]}}